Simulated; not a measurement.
{"formula": "LaAlF6", "space_group": "R-3m", "property": "electric field gradients and quadrupole couplings", "method": {"name": "r²SCAN", "program": "dft", "known_error": "In our tests on 74 crystals, 83 quadrupole couplings of various elements lay typically 10% from the measured ones, and within 25% four times in five, though small ones can be far off."}, "notes": ["The gradients are for atoms at rest. Vzz is the tensor's principal value of largest size. A coupling is the size of eQVzz/h, for the isotope's tabulated quadrupole moment Q (Stone, IAEA, INDC(NDS)-0833, 2021).", "The remaining notes are on the crystal's structure and ground state.", "The gap of a halide in r²SCAN is typically 25 to 35% too narrow, by our tests."], "values": {"sites": {"La": {"Vzz_1e21_V_per_m2": 5.28, "asymmetry": 0.0, "isotope": "139La", "quadrupole_coupling_size_MHz": 26.3, "highest_NQR_line_MHz": 5.64}, "Al": {"Vzz_1e21_V_per_m2": -0.43, "asymmetry": 0.0, "Vzz_axis": "along c", "isotope": "27Al", "quadrupole_coupling_size_MHz": 1.54, "highest_NQR_line_MHz": 0.462}, "F": {"Vzz_1e21_V_per_m2": -6.82, "asymmetry": 0.74}}}, "structure": {"cell": {"a": 6.92, "c": 6.666}, "sites": [["La", "3a", 0, 0, 0], ["Al", "3b", 0, 0, 0.5], ["F", "18h", 0.1183, 0.8817, 0.6652]], "relaxed_in": "r²SCAN", "starting_structure": "a calculated one from the Alexandria database"}, "ground_state": {"method": "r²SCAN", "program": "dft", "energy_above_hull_meV_per_atom": 42, "magnetic_order": "none"}, "notes_on_the_results": {"notes": ["By Löwdin's projections, Al's p orbital along the axis of Vzz holds 0.41 electrons, and the two across it 0.37 each on average. These counts move charge from anions to cations, so they compare only between sites with like neighbours, and to about 0.03 electron. In our tests an imbalance of under 0.2 electron followed the gradient poorly."]}, "run_times": {"this_property": ["r²SCAN single point with electric field gradients (8 atoms, 8×8×8 k-mesh): 11 s on 4 vCPUs (Intel Xeon).", "r²SCAN single point (8 atoms, 8×8×8 k-mesh): 11 s on 4 vCPUs (Intel Xeon).", "Together these used 88 vCPU-seconds."]}}